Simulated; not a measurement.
{"material": "amorphous Al₆₅Si₁₃Hf₁₂Sr₁₀ oxide", "nominal_atomic_percent": {"Al": 25.24, "Hf": 4.66, "O": 61.17, "Si": 5.05, "Sr": 3.88}, "how_its_cells_were_made": "The learned potential PET-MAD-S 1.6 cooled 6 melts of about 103 atoms (starting temperature 3200 to 3800 K) at 69 to 83 K/ps, with its pressure corrected to DFT's, to 45% of their starting temperature, and then to 300 K in a few ps. VASP, in r²SCAN+rVV10 without spin, then relaxed each glass's atoms and volume at 0 K. Springs kept the hot anions from pairing. So fast a quench leaves more disorder than a real glass has, and the composition may really crystallise or unmix.", "cell": "Number 2 of 6. One cell's values scatter about the glass's.", "atoms_in_the_cell": {"Al": 26, "Hf": 5, "O": 63, "Si": 5, "Sr": 4}, "structure": {"method": "A learned potential's quench, last relaxed in r²SCAN+rVV10 by our DFT code.", "cubic_cell_side_angstrom": 10.924, "positions_angstrom": {"Al": [[8.08, 3.44, 10.19], [8.93, 0.05, 4.85], [1.34, 7.38, 8.92], [3.14, 9.02, 0.04], [8.08, 0.33, 10.35], [2.22, 10.64, 8.64], [3.78, 3.65, 3.28], [4.94, 3.28, 0.24], [6.7, 10.36, 2.05], [4.89, 6.34, 10.83], [6.47, 4.31, 7.62], [0.49, 7.81, 1.0], [6.77, 4.61, 1.95], [0.46, 7.99, 4.11], [3.84, 2.63, 8.46], [3.32, 6.61, 4.55], [9.76, 9.94, 1.87], [5.09, 7.6, 2.22], [1.06, 10.72, 5.82], [0.08, 5.51, 5.15], [5.94, 5.03, 4.76], [9.68, 8.83, 9.62], [3.49, 5.15, 8.85], [5.13, 0.3, 10.12], [8.58, 5.88, 3.93], [7.24, 0.35, 7.37]], "Hf": [[6.28, 2.11, 4.6], [4.04, 7.99, 7.62], [10.24, 1.26, 8.6], [10.23, 2.7, 4.68], [0.76, 4.54, 7.76]], "O": [[9.13, 4.79, 10.59], [8.32, 7.86, 9.14], [9.93, 6.97, 4.36], [4.25, 5.13, 4.16], [2.42, 3.63, 8.63], [6.49, 6.51, 10.14], [10.79, 0.24, 1.29], [6.47, 8.63, 2.41], [9.96, 8.7, 0.43], [3.46, 1.01, 7.77], [6.45, 3.83, 3.47], [9.29, 10.47, 9.36], [4.25, 6.95, 6.0], [5.51, 0.01, 0.86], [4.31, 7.9, 0.68], [6.67, 0.19, 9.15], [4.71, 4.12, 7.96], [1.92, 1.77, 1.38], [3.76, 10.16, 9.72], [4.45, 9.72, 6.55], [7.9, 10.13, 6.09], [0.39, 8.66, 2.52], [10.52, 3.17, 8.45], [9.47, 4.56, 4.66], [2.77, 0.3, 5.36], [1.73, 7.95, 10.66], [0.57, 3.8, 0.54], [10.63, 0.71, 5.13], [5.62, 5.98, 1.62], [0.49, 5.7, 9.57], [7.21, 3.31, 8.74], [1.25, 0.49, 9.97], [0.87, 0.25, 7.52], [0.56, 9.1, 5.42], [6.17, 0.34, 3.51], [4.0, 7.85, 3.52], [8.35, 1.75, 4.6], [6.03, 8.26, 8.01], [1.53, 6.54, 4.49], [8.73, 1.28, 7.39], [10.81, 2.69, 2.86], [8.95, 9.97, 3.43], [5.67, 1.0, 6.38], [2.27, 6.17, 7.91], [10.77, 6.23, 1.12], [4.45, 2.94, 1.83], [7.13, 5.95, 7.62], [2.13, 3.98, 2.8], [2.31, 8.88, 8.19], [8.13, 10.46, 1.0], [4.59, 2.01, 9.96], [0.73, 3.82, 5.72], [4.3, 2.35, 4.38], [4.13, 4.73, 10.55], [8.89, 1.87, 10.3], [6.39, 3.81, 5.94], [8.23, 5.45, 2.31], [10.69, 5.98, 6.8], [2.4, 10.21, 1.12], [4.14, 6.8, 9.26], [7.04, 6.38, 4.64], [10.83, 8.25, 8.56], [6.72, 3.6, 0.5]], "Si": [[6.94, 7.12, 8.71], [4.08, 0.34, 6.37], [10.68, 5.09, 10.9], [1.31, 0.42, 0.68], [1.12, 3.13, 1.9]], "Sr": [[8.1, 7.17, 0.8], [9.41, 7.94, 6.69], [6.12, 8.69, 4.99], [3.79, 0.6, 2.72]]}}, "density": {"method": "The volume that VASP's r²SCAN+rVV10 gave after the learned potential's quench.", "known_error": "It was 4% from the measured density (root mean square) in 45 oxide glasses and dense films.", "g_per_cm3": 3.94}, "thermal_conductivity": {"method": "Calculated by the harmonic theory of Allen and Feldman, in r²SCAN+rVV10 without spin, by our plane-wave PAW DFT code. That relaxed the cell's atoms again at its volume, to 0.003 eV/Å, and found its force constants by perturbation theory, at 500 eV and Γ. They were interpolated to 4×4×4 wavevectors, with the long-ranged forces of the Born charges. A mode's diffusivity sums its couplings to the others by the heat flux, and we gave that sum's delta function a Gaussian's standard deviation of 1.3 meV, which is four spacings of the lower half of the modes. The modes have Bose–Einstein statistics, and the structure is frozen at every temperature. Anharmonicity, the long free paths of sound waves, any electrons' heat and a film's interfaces are left out.", "known_error": "It usually reads low, and it failed its check on films. For about 55 bulk oxide glasses at room temperature, it gave a median 0.8 of the measured value, and 0.65 to 1.1 for eight in ten. About a quarter of those were measured as diffusivities, which we multiplied by our own heat capacities. For 19 oxide and nitride films the median was 0.8 too, but that range was 0.5 to 1.6, and it predicted the changes between one laboratory's films no better than assuming none. In–Zn and In–Ga–Zn oxides read 0.45 to 0.75, and no oxide of Hf or Zr could be checked. Other temperatures are nearly unchecked, and the cold values can be much lower still, as Si₃N₄'s was at 100 K.", "at_300_k_w_per_m_k": 0.919, "along_x_y_and_z_at_300_k_w_per_m_k": [0.977, 0.924, 0.857], "by_temperature_w_per_m_k": {"100 K": 0.402, "150 K": 0.594, "200 K": 0.736, "250 K": 0.841, "300 K": 0.919, "400 K": 1.02, "500 K": 1.08, "600 K": 1.12}}, "dielectric_response": {"method": "Perturbation theory in r²SCAN+rVV10 by our DFT code, on a shifted 2×2×2 mesh, with the ions' part from the harmonic modes at Γ. One soft mode can dominate that part in a cell.", "known_error": "These weren't themselves checked against measurements. In 356 oxide cells both constants were a median 2% above those of a method in VASP, whose static constant erred by about 25% against measured oxides. That one was 1.6 to 1.8 times too high for five of nine films with much La or Zr, and only 0.4 to 0.6 of the four highest measured constants, those of Nb₂O₅, SrTa₂O₆, LaLuO₃ and a bismuth borate.", "electronic_dielectric_constant": 2.86, "static_dielectric_constant": 8.09, "mean_born_charges_e": {"Al": 2.71, "Hf": 4.51, "O": -1.89, "Si": 3.27, "Sr": 2.47}}, "run_times": ["r²SCAN+rVV10 relaxation, perturbation theory with a field and Allen–Feldman sums in our DFT code (103 atoms): 471 s on 16 vCPUs (AMD EPYC)."]}